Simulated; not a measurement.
{"formula": "Eu2IrH5", "space_group": "I4mm", "property": "magnetic ordering temperature, exchange couplings and magnons", "method": {"name": "r²SCAN+U (U = 5.4 eV on Eu) linear response, with a classical Monte Carlo", "program": "The DFT code and UppASD 6.0.2", "known_error": "It gave 0.5 to 2.9 times the measured one, and came within a quarter for none."}, "notes": ["The spins are turned slightly, with all the electrons free to relax, and the energy is mapped on E = −Σ J e·e over pairs of unit vectors, so a positive J favours parallel spins.", "The Curie–Weiss temperature is much rougher than an ordering temperature, and can have the wrong sign where couplings compete.", "A coupling's neighbours are the number of such pairs that an atom of its first site has, on average.", "With the same couplings, quantum spins S would have mean-field and Curie–Weiss temperatures (S + 1)/S times as large as these classical ones.", "The model leaves out the spins' dipolar energy, which matters where they order at a few kelvin.", "With a U the couplings and magnons may still be too strong. Classical spins order too low, which can hide that in the temperature.", "The values leave out spin–orbit coupling.", "The remaining notes are on the crystal's structure and ground state.", "r²SCAN can make the volume of a compound of divalent Eu 5% too small.", "r²SCAN puts europium's filled 4f states too high, so the real gap may be much wider than r²SCAN's.", "With spin–orbit coupling a gap in r²SCAN is usually too narrow, so it needn't be nearer the real one than the gap without.", "r²SCAN can choose the wrong magnetic order, or give one to a crystal that really has none."], "caution": "Some of these results are doubtful; see the notes after them.", "values": {"curie_temperature_K": 21, "mean_field_temperature_K": 32, "curie_weiss_temperature_K": 32, "model_keeps_the_order": true, "magnon_bandwidth_meV": 5.5, "spin_wave_stiffness_meV_Å2": 4.8, "exchange_stiffness_pJ_per_m": 0.26, "mean_spins_with_what_they_induce_μB": {"Eu": 7.0}, "chief_couplings": [{"pair": "Eu–Eu", "distance_Å": 3.7, "neighbours": 4, "J_meV": 2.03}, {"pair": "Eu–Eu", "distance_Å": 3.85, "neighbours": 2, "J_meV": 0.08}, {"pair": "Eu–Eu", "distance_Å": 5.23, "neighbours": 2, "J_meV": -0.34}, {"pair": "Eu–Eu", "distance_Å": 5.23, "neighbours": 2, "J_meV": -0.06}, {"pair": "Eu–Eu", "distance_Å": 5.34, "neighbours": 8, "J_meV": -0.05}, {"pair": "Eu–Eu", "distance_Å": 6.49, "neighbours": 4, "J_meV": 0.32}, {"pair": "Eu–Eu", "distance_Å": 6.49, "neighbours": 4, "J_meV": -0.02}]}, "measured": ["Measured on Eu2IrH5 (Fm-3m): Curie temperature 20 K."], "structure": {"cell": {"a": 5.226, "c": 7.703}, "sites": [["Eu", "4b", 0, 0.5, 0], ["Ir", "2a", 0, 0, 0.2451], ["H", "2a", 0, 0, 0.0133], ["H", "8c", 0.2277, 0.2277, 0.2544]], "relaxed_in": "r²SCAN", "starting_structure": "a calculated one, made by putting other elements into a structure from the Materials Project or the Crystallography Open Database and relaxing it with the learned potential PET-OMat"}, "ground_state": {"method": "r²SCAN", "program": "dft", "energy_above_hull_meV_per_atom": 0, "magnetic_order": "ferromagnetic"}, "notes_on_the_results": {"notes": ["Europium's couplings are weak, so they can be sensitive to the PAW data, to the U, and to the orbitals on which that acts, which here are orthogonalised pseudo-atomic ones.", "In this calculation it is an insulator, with a gap of 0.72 eV. That is judged on a k-mesh, between whose points so narrow a gap may close.", "All of one atom's couplings add up to: Eu +8.23 meV. The model fades them out between 7 and 14 Å, and each sum is of the faded ones, though the chief couplings are given whole.", "In the model this order is stable against every small turn, so no spiral, canting or other order lies lower.", "The magnons are from linear spin-wave theory without anisotropy. Their stiffness is the geometric mean of three principal values that run from 1.9 to 7.8 meV Å².", "The response is on a k-mesh of 245 points, with a smearing of 0.05 eV."]}, "run_times": {"this_property": ["r²SCAN+U single point (8 atoms, 5×5×5 k-mesh, spin-polarised, light settings): 15 s on 4 vCPUs (Intel Xeon).", "r²SCAN+U single point with exchange couplings (8 atoms, 245 k-points, spin-polarised): 6.6 min on 4 vCPUs (Intel Xeon).", "UppASD, classical Heisenberg Monte Carlo temperature scan with the model's ground state and spin waves (2 spins and 234 couplings per cell, supercells of some thousands of spins): 2.1 min on 2 vCPUs (AMD EPYC).", "Together these used 32 vCPU-minutes."]}}